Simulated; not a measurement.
{"formula": "MnRh5Pd2", "space_group": "I4/mmm", "property": "magnetic ground state among collinear orders", "method": {"name": "r²SCAN", "program": "dft", "known_error": "On metals of V to Ni other than oxides and halides in our tests, it told rightly whether a magnet has a net moment or is an antiferromagnet in 82 of 96, made strong magnets' net moments 14% too large on average, and gave moments to 13 of 22 that have no magnetic order. Its competing phases and elements may have used any of our builds. Put on one zero, their energies agreed within 0.13 meV per atom in nine of ten, but about one magnetic run in fifty ended in another state."}, "notes": ["The moments are spins alone, and a site's is that within a sphere whose radius is about 0.4 of its atom's shortest bond.", "A label such as Rh1 counts that element's sites, in the structure's order.", "Plain r²SCAN's moments in the antiferromagnetic metals that we tested were about right where the measured ones are large, but 1 to 2 μB too high where those are about 2 μB or less. Plain r²SCAN also gives moments, small or large, to many metals that have no magnetic order."], "caution": "Some of these results are doubtful; see the notes after them.", "structure": {"cell": {"a": 3.82, "c": 15.347}, "sites": [["Mn", "2a", 0, 0, 0], ["Rh", "2b", 0, 0, 0.5], ["Rh", "8g", 0, 0.5, 0.1203], ["Pd", "4e", 0, 0, 0.2505]], "relaxed_in": "r²SCAN", "starting_structure": "a calculated one from the Alexandria database"}, "values": {"magnetic_order": "antiferromagnetic", "kind_of_order_is_decided_in_this_method": true, "net_moment_μB_per_formula_unit": 0.0, "site_moments_μB": {"Mn": [3.63, -3.63], "Rh1": [0.04, -0.04], "Pd": [0.14, -0.14]}, "list_of_orders": [{"order": "the ground state's order (spins opposed in all of the Mn–Mn pairs at 3.82 Å and half at 8.14 Å)", "energy_meV_per_magnetic_atom": -12.3}, {"order": "parallel spins", "energy_meV_per_magnetic_atom": 0}, {"order": "spins opposed in half of the Mn–Mn pairs at 3.82 Å and half at 8.14 Å", "energy_meV_per_magnetic_atom": 3.6}, {"order": "spins opposed in none of the Mn–Mn pairs at 3.82 Å and all at 8.14 Å", "energy_meV_per_magnetic_atom": 26}]}, "ground_state": {"method": "r²SCAN", "program": "dft", "energy_above_hull_meV_per_atom": 102}, "notes_on_the_results": {"notes": ["By their coarse meshes of k-points, the list's energies can be several meV off.", "Spins are opposed in all of the Mn–Mn pairs at 3.82 Å and in none at 5.40 Å. The spins form alternating (110) layers, 2.7 Å apart.", "This is the lowest state found from five collinear starts. The list's distances and energies, per Mn, are from rougher runs with fewer k-points, on the structure relaxed from parallel spins. With the two compared states relaxed and with the full k-points, this state lies 17.4 meV per Mn below parallel spins.", "By our own fit to the orders' energies, the couplings compete. So a non-collinear order, which this search leaves out, may be lower."]}}